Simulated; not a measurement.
{"series": "Sn in the voids of amorphous Ta–Si–N with about 2.5 to 3 Ta to each Si", "what_changes": "the share of N", "about": "These values are gathered from the members' own records, and the series may have further members that aren't given here. A pair of members is compared in the methods that have both. The methods disagree on it if two put it in opposite orders, each by more than any stated margin, and it's otherwise too close to tell if one is within that margin. Signs are counted likewise. A percentage is null where the mean size is within the margin. Agreement between methods doesn't show that they're right.", "quantities": [{"quantity": "the mean solution energy of an extra atom that was put into a void, against its element, in eV", "methods_and_checks": ["Plane-wave PAW DFT, on paths that a learned potential proposed, in cells of 100 to 120 atoms that learned potentials quenched. The other methods are single points on them, and PBEsol's and RPBE's are scaled to their own volumes. This missed its check. It rests on three loose measurements of Cu's activation energy, with a mark of 25% on average. The last probably includes the energy of solution, and our mean top over the element is 58% under it. We found no value that we could use for amorphous Ta–N, Ta–Si–N, Ti–Si–N, W–N or a carbide. In 32 scored cases in metallic glasses the same barrier was on average 53% off, and too low in all. So these single hops' barriers and rates shouldn't be taken for those of long-range diffusion. No solution energy was checked. Sites differ, so in nitrides and carbides a case's mean solution energy has a standard error of about 0.24 eV (34% of its typical size), and its mean barrier one of 0.23 eV (18%). In other hosts those are 0.16 eV (26%) and 0.18 eV (16%)."], "members": [{"member": "amorphous Ta₇₅Si₂₅", "note": "In 4 of 6 places it took a host atom's site.", "r²SCAN": 1.87, "PBEsol": 1.77, "RPBE": 1.91}, {"member": "amorphous Ta₅₀Si₂₀N₃₀", "note": "In 3 of 6 places it took a host atom's site. Its record has doubts on 1 of 6 places.", "r²SCAN": 1.38, "PBEsol": 1.33, "RPBE": 1.4}, {"member": "amorphous Ta₃₆Si₁₄N₅₀", "note": "Its record has doubts on 5 of 6 places.", "r²SCAN": 2.01, "PBEsol": 1.41, "RPBE": 2.03}], "agreement": {"margin": 0.05, "all methods": {"on_each_member's_sign": {"agree": 3, "disagree": 0}, "on_each_pair's_order": {"agree": 2, "disagree": 1}}, "PBEsol against r²SCAN": {"on_each_member's_sign": {"agree": 3, "disagree": 0}, "on_each_pair's_order": {"agree": 2, "disagree": 1}, "mean_difference": -0.25, "mean_absolute_difference_as_percent_of_the_mean_size": 14.3, "mean_absolute_difference_in_changes_between_members_as_percent_of_their_mean_size": 87.3}, "RPBE against r²SCAN": {"on_each_member's_sign": {"agree": 3, "disagree": 0}, "on_each_pair's_order": {"agree": 3, "disagree": 0}, "mean_difference": 0.0267, "mean_absolute_difference_as_percent_of_the_mean_size": 1.5, "mean_absolute_difference_in_changes_between_members_as_percent_of_their_mean_size": 3.2}}}, {"quantity": "the mean barrier of the lowest single hop that was found from where it came to rest, in eV", "methods_and_checks": ["Plane-wave PAW DFT, on paths that a learned potential proposed, in cells of 100 to 120 atoms that learned potentials quenched. The other methods are single points on them, and PBEsol's and RPBE's are scaled to their own volumes. This missed its check. It rests on three loose measurements of Cu's activation energy, with a mark of 25% on average. The last probably includes the energy of solution, and our mean top over the element is 58% under it. We found no value that we could use for amorphous Ta–N, Ta–Si–N, Ti–Si–N, W–N or a carbide. In 32 scored cases in metallic glasses the same barrier was on average 53% off, and too low in all. So these single hops' barriers and rates shouldn't be taken for those of long-range diffusion. No solution energy was checked. Sites differ, so in nitrides and carbides a case's mean solution energy has a standard error of about 0.24 eV (34% of its typical size), and its mean barrier one of 0.23 eV (18%). In other hosts those are 0.16 eV (26%) and 0.18 eV (16%)."], "members": [{"member": "amorphous Ta₇₅Si₂₅", "note": "In 4 of 6 places it took a host atom's site.", "r²SCAN": 1.83, "PBEsol": 1.7, "RPBE": 1.64}, {"member": "amorphous Ta₅₀Si₂₀N₃₀", "note": "In 3 of 6 places it took a host atom's site. Its record has doubts on 1 of 6 places.", "r²SCAN": 1.86, "PBEsol": 1.84, "RPBE": 1.7}, {"member": "amorphous Ta₃₆Si₁₄N₅₀", "note": "Its record has doubts on 5 of 6 places.", "r²SCAN": 2.42, "PBEsol": 2.25, "RPBE": 2.11}], "agreement": {"margin": 0.05, "all methods": {"on_each_member's_sign": {"agree": 3, "disagree": 0}, "on_each_pair's_order": {"agree": 2, "disagree": 0, "too_close_to_tell": 1}}, "PBEsol against r²SCAN": {"on_each_member's_sign": {"agree": 3, "disagree": 0}, "on_each_pair's_order": {"agree": 2, "disagree": 0, "too_close_to_tell": 1}, "mean_difference": -0.107, "mean_absolute_difference_as_percent_of_the_mean_size": 5.2, "mean_absolute_difference_in_changes_between_members_as_percent_of_their_mean_size": 25.4}, "RPBE against r²SCAN": {"on_each_member's_sign": {"agree": 3, "disagree": 0}, "on_each_pair's_order": {"agree": 2, "disagree": 0, "too_close_to_tell": 1}, "mean_difference": -0.22, "mean_absolute_difference_as_percent_of_the_mean_size": 10.8, "mean_absolute_difference_in_changes_between_members_as_percent_of_their_mean_size": 25.4}}}, {"quantity": "the mean energy at that hop's top, against the guest's element, in eV", "methods_and_checks": ["Plane-wave PAW DFT, on paths that a learned potential proposed, in cells of 100 to 120 atoms that learned potentials quenched. The other methods are single points on them, and PBEsol's and RPBE's are scaled to their own volumes. This missed its check. It rests on three loose measurements of Cu's activation energy, with a mark of 25% on average. The last probably includes the energy of solution, and our mean top over the element is 58% under it. We found no value that we could use for amorphous Ta–N, Ta–Si–N, Ti–Si–N, W–N or a carbide. In 32 scored cases in metallic glasses the same barrier was on average 53% off, and too low in all. So these single hops' barriers and rates shouldn't be taken for those of long-range diffusion. No solution energy was checked. Sites differ, so in nitrides and carbides a case's mean solution energy has a standard error of about 0.24 eV (34% of its typical size), and its mean barrier one of 0.23 eV (18%). In other hosts those are 0.16 eV (26%) and 0.18 eV (16%)."], "members": [{"member": "amorphous Ta₇₅Si₂₅", "note": "In 4 of 6 places it took a host atom's site.", "r²SCAN": 3.69, "PBEsol": 3.47, "RPBE": 3.55}, {"member": "amorphous Ta₅₀Si₂₀N₃₀", "note": "In 3 of 6 places it took a host atom's site. Its record has doubts on 1 of 6 places.", "r²SCAN": 3.23, "PBEsol": 3.18, "RPBE": 3.1}, {"member": "amorphous Ta₃₆Si₁₄N₅₀", "note": "Its record has doubts on 5 of 6 places.", "r²SCAN": 4.43, "PBEsol": 3.66, "RPBE": 4.14}], "agreement": {"margin": 0.05, "all methods": {"on_each_member's_sign": {"agree": 3, "disagree": 0}, "on_each_pair's_order": {"agree": 3, "disagree": 0}}, "PBEsol against r²SCAN": {"on_each_member's_sign": {"agree": 3, "disagree": 0}, "on_each_pair's_order": {"agree": 3, "disagree": 0}, "mean_difference": -0.347, "mean_absolute_difference_as_percent_of_the_mean_size": 9.2, "mean_absolute_difference_in_changes_between_members_as_percent_of_their_mean_size": 60.0}, "RPBE against r²SCAN": {"on_each_member's_sign": {"agree": 3, "disagree": 0}, "on_each_pair's_order": {"agree": 3, "disagree": 0}, "mean_difference": -0.187, "mean_absolute_difference_as_percent_of_the_mean_size": 4.9, "mean_absolute_difference_in_changes_between_members_as_percent_of_their_mean_size": 13.3}}}]}